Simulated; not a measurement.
{"formula": "LaV3O9", "space_group": "P2_1/m", "property": "infrared spectrum", "method": {"name": "r²SCAN, from the harmonic vibrations at Γ and the Born charges", "program": "dft", "known_error": "In our tests of r²SCAN on 200 measured infrared and Raman lines of 41 crystals, half of the frequencies were within 1.6% and nine in ten within 7%, soft ones worst, but no intensity was compared with a measurement."}, "notes": ["By symmetry, the optical modes are 22Ag + 17Bg, seen in Raman spectra alone; and 16Au + 20Bu, seen in infrared spectra alone.", "The lines are at their harmonic, transverse frequencies. Stability away from Γ wasn't calculated. Only some are described one by one, mostly the strongest. Intensities are areas, averaged over directions and for a mole of the formula as it's written. A relative one has the largest as 100, and is null where symmetry forbids the line. Brackets give the direction of the field that is absorbed. Only the main shares of the kinetic energy are given. A line with no motion named may still stretch bonds.", "The remaining notes are on the crystal's structure and ground state.", "In our tests on thirteen oxides of pentavalent V, the gap in r²SCAN was from 13% narrower than the measured one to 30% wider, and more often wider."], "structure": {"cell": {"a": 4.973, "b": 9.49, "c": 7.44, "beta": 100.25}, "sites": [["La", "2e", 0.0787, 0.25, 0.0011], ["V", "2e", 0.7359, 0.25, 0.3488], ["V", "4f", 0.4439, 0.5725, 0.3011], ["O", "2e", 0.0656, 0.25, 0.3534], ["O", "2e", 0.6143, 0.25, 0.125], ["O", "2e", 0.7168, 0.25, 0.723], ["O", "4f", 0.2225, 0.009, 0.1443], ["O", "4f", 0.2821, 0.1097, 0.7816], ["O", "4f", 0.3881, 0.5925, 0.5598]], "relaxed_in": "r²SCAN", "starting_structure": "a calculated one from the Materials Project"}, "values": {"infrared_active_lines": 36, "strongest_line_cm-1": 616, "its_intensity_km_per_mol": 2284, "total_intensity_km_per_mol": 12988, "highest_polar_longitudinal_frequency_cm-1": 1033, "lines": [{"frequency_cm-1": 67, "symmetry": "Ag", "relative_intensity": null, "raman_active": true, "kinetic_energy": "La 42%, O 38%, V 20%"}, {"frequency_cm-1": 276, "symmetry": "Au (∥ b)", "relative_intensity": 54, "raman_active": false, "kinetic_energy": "O 63%, V 37%"}, {"frequency_cm-1": 616, "symmetry": "Au (∥ b)", "relative_intensity": 100, "raman_active": false, "kinetic_energy": "O 63%, V 37%", "motion": "stretches V–O"}, {"frequency_cm-1": 617, "symmetry": "Bu (⊥ b)", "relative_intensity": 28, "raman_active": false, "kinetic_energy": "O 80%, V 19%"}, {"frequency_cm-1": 711, "symmetry": "Bu (⊥ b)", "relative_intensity": 51, "raman_active": false, "kinetic_energy": "O 79%, V 21%", "motion": "stretches V–O"}, {"frequency_cm-1": 881, "symmetry": "Bu (⊥ b)", "relative_intensity": 32, "raman_active": false, "kinetic_energy": "O 75%, V 25%", "motion": "stretches V–O"}, {"frequency_cm-1": 885, "symmetry": "Au (∥ b)", "relative_intensity": 31, "raman_active": false, "kinetic_energy": "O 68%, V 32%", "motion": "stretches V–O"}, {"frequency_cm-1": 924, "symmetry": "Bu (⊥ b)", "relative_intensity": 57, "raman_active": false, "kinetic_energy": "O 76%, V 24%", "motion": "stretches V–O"}, {"frequency_cm-1": 934, "symmetry": "Bu (⊥ b)", "relative_intensity": 65, "raman_active": false, "kinetic_energy": "O 82%, V 18%", "motion": "stretches V–O"}, {"frequency_cm-1": 994, "symmetry": "Ag", "relative_intensity": null, "raman_active": true, "kinetic_energy": "O 81%, V 19%", "motion": "stretches V–O"}], "all_absorbing_lines_cm-1": [78, 111, 124, 135, 137, 158, 161, 167, 192, 216, 224, 242, 249, 276, 280, 285, 324, 325, 349, 350, 379, 381, 413, 455, 491, 515, 616, 617, 711, 719, 881, 885, 924, 931, 934, 965], "their_relative_intensities": [4, 2, 11, 0, 1, 1, 0, 14, 5, 0, 0, 6, 4, 54, 1, 6, 1, 1, 0, 20, 1, 6, 8, 5, 21, 13, 100, 28, 51, 4, 32, 31, 57, 1, 65, 15]}, "ground_state": {"method": "r²SCAN", "program": "dft", "energy_above_hull_meV_per_atom": 14, "magnetic_order": "none"}, "notes_on_the_results": {"notes": ["The Born charges, as means over directions and each element's atoms, are 4.85 for La, 4.24 for V and −1.95 for O."]}, "run_times": {"this_property": ["r²SCAN DFPT Γ-point phonons, permittivity and Born charges with their ground state (26 atoms, 48 k-points): 3.7 min on one H100 GPU."]}}